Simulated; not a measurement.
{"formula": "Na3AgF7", "space_group": "Cm", "property": "effective masses", "method": {"name": "r²SCAN without spin–orbit coupling or phonons, as the bare bands' conductivity masses, averaged over each edge's carriers at 300 K", "program": "The DFT code and BoltzTraP2 26.3.1"}, "notes": ["A carrier's mass is the harmonic mean over directions.", "The distance to the next band is the least at one k-point, among the states within 0.1 eV of the edge.", "The moments are held in their order, which a real crystal may have lost at 300 K. Another order, even of nearly the same energy, can halve or double a heavy mass.", "Values are capped at 50 mₑ. A heavier mass is only rough, and the interpolation's noise can make it far too light.", "The remaining notes are on the crystal's structure and ground state.", "r²SCAN can choose the wrong magnetic order, or give one to a crystal that really has none."], "caution": "Some of these results are doubtful; see the notes after them.", "structure": {"cell": {"a": 7.947, "b": 7.407, "c": 6.041, "beta": 122.16}, "sites": [["Na", "2a", 0, 0, 0], ["Na", "4b", 0.0047, 0.2719, 0.5417], ["Ag", "2a", 0.4945, 0, 0.0344], ["F", "2a", 0.3409, 0, 0.233], ["F", "2a", 0.6682, 0, 0.8643], ["F", "2a", 1.0007, 0, 0.6465], ["F", "4b", 0.1387, 0.3028, 0.2743], ["F", "4b", 0.3546, 0.1932, 0.7882]], "relaxed_in": "r²SCAN", "starting_structure": "a calculated one from the Alexandria database"}, "values": {"electron_mass_mₑ": 6.2, "electron_masses_by_direction_mₑ": {"along b": 5.8, "at 7° from the normal to the ab plane": 6.0, "at 7° from a": 6.9}, "electron_density_of_states_mass_mₑ": 4.5, "effective_density_of_conduction_states_at_300_K_per_cm3": 2.4e+20, "distance_to_the_next_conduction_band_of_its_spin_eV": 0.24, "hole_mass_mₑ": "over 50", "hole_masses_by_direction_mₑ": {"along b": 37, "at 4° from the normal to the bc plane": "over 50", "at 4° from c": "over 50"}, "hole_density_of_states_mass_mₑ": 21, "effective_density_of_valence_states_at_300_K_per_cm3": 2.4e+21, "distance_to_the_next_valence_band_of_its_spin_eV": 0.08}, "ground_state": {"method": "r²SCAN", "program": "dft", "energy_above_hull_meV_per_atom": 36, "magnetic_order": "antiferromagnetic"}, "notes_on_the_results": {"notes": ["Holes: 37.4 mₑ along b, 75 at 4° from the normal to the bc plane and 330 at 4° from c, with a harmonic mean of 70. Their density-of-states mass, with all bands and valleys, is 21.1 mₑ. At the edge's own wavevector, the next band of its spin lies 0.14 eV lower. Among the states within 0.1 eV of the edge, that vertical distance falls to about 0.08 eV.", "The gap of these bands, 0.25 eV, is well under HSE06's, 1.18, so their edges may be other states than the real ones, or have other shapes.", "The magnetic cell is twice as large as the crystal's primitive cell. That folds the bands, so the next band can be the same one, brought from another wavevector.", "The remaining notes are on the crystal's structure and ground state.", "Without a U, the gap in r²SCAN of a compound with moments on an open d shell can be several times too narrow."], "on_the_method": {"known_error": "We have no test on magnets or on bands as narrow as its electrons' and holes', whose masses depend strongly on the functional, and whose real carriers often hop as small polarons."}}, "run_times": {"this_property": ["r²SCAN single point with band energies, 4 runs (22 atoms, 144 k-points, spin-polarised): from 50 s (bands at 55 k-points) to 2.1 min (bands at 254 k-points) on 16 vCPUs (Intel Xeon), summing to 6.0 min.", "BoltzTraP2, band interpolation and Boltzmann transport (22 atoms, 18 bands, 269 irreducible k-points): 7 s on 4 vCPUs (Intel Xeon).", "Together these used 97 vCPU-minutes."]}}